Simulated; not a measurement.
{"formula": "Fe2Rh7Pt2", "space_group": "P-1", "property": "Bader charges", "method": {"name": "r²SCAN, with Bader's analysis of the density", "program": "our DFT code", "known_error": "In our tests on over 100 crystals, our DFT code's and VASP's mean charges of an element differed by 0.01 e in the median, and by about 0.3 e at most, in perchlorates, where our DFT code's match a calculation with all the electrons."}, "notes": ["Sites are numbered by element in the order of the structure's list, and are given only where an element's atoms differ by 0.05 e or more.", "A Bader charge is not an oxidation state: in a salt it's usually smaller, and in an alloy it also counts how the atoms share the space.", "Our own script averages the atoms' charges, and gives any maximum of the density on a bond between two like atoms of a non-metal or metalloid to those atoms.", "Electrons between the atoms, as in an electride, count as an atom's unless the density has a maximum there.", "The values leave out spin–orbit coupling.", "The remaining notes are on the crystal's structure and ground state.", "r²SCAN puts the magnetic metals Cr, Fe and Co too low in energy beside many of their compounds, so one that has been made can seem unstable, most of all where that element is among its competing phases.", "r²SCAN can give a metal moments that are too large, or that the real one lacks, and can choose the wrong order."], "values": {"mean_charges_e": {"Fe": 0.8, "Rh": -0.1, "Pt": -0.46}, "charges_of_unlike_sites_e": {"Rh1": -0.16, "Rh2": -0.14, "Rh3": -0.05, "Rh4": -0.06}, "mean_basin_volumes_Å3": {"Fe": 9.9, "Rh": 14.2, "Pt": 16.4}}, "structure": {"cell": {"a": 4.657, "b": 6.032, "c": 6.046, "alpha": 107.54, "beta": 105.07, "gamma": 97.62}, "sites": [["Fe", "2i", 0.4547, 0.0936, 0.8105], ["Rh", "1a", 0, 0, 0], ["Rh", "2i", 0.0927, 0.8219, 0.3661], ["Rh", "2i", 0.2712, 0.4551, 0.0895], ["Rh", "2i", 0.3661, 0.268, 0.4559], ["Pt", "2i", 0.1921, 0.6486, 0.7376]], "relaxed_in": "r²SCAN", "starting_structure": "a calculated one from the Alexandria database"}, "ground_state": {"method": "r²SCAN", "program": "our DFT code", "energy_above_hull_meV_per_atom": 51, "magnetic_order": "antiferromagnetic"}, "run_times": {"this_property": ["Our DFT code, r²SCAN single point with Bader charges (22 atoms, 320 k-points, spin-polarised): 2.9 min on 16 vCPUs (AMD EPYC)."]}}